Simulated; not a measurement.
{"formula": "Pu(SO4)(TeO3)", "space_group": "P2_1/c", "property": "refractive index and optical absorption", "method": {"name": "r²SCAN+rVV10 by independent particles, moved to HSE06's gap, without excitons, local fields, phonons or spin–orbit coupling", "program": "dft", "known_error": "We have no test on magnets, and in our tests on 54 other crystals with direct gaps over 1.2 eV, it missed the refractive index measured below the gap by 3% on average."}, "notes": ["Spin–orbit coupling, which is left out, splits a partly filled f shell, and may change the gap and this spectrum markedly.", "The onsets share the error of HSE06's gap. We have no test on such magnets, and in our tests on four magnetic dioxides of actinides HSE06 missed the measured gap by 0.3 eV on average.", "Coordinates of k are in the reciprocal axes of the conventional cell.", "The remaining notes are on the crystal's structure and ground state.", "A partly filled 5f shell has several states in r²SCAN, and a calculation can end in one that is up to 0.1 eV per atom above the lowest, with another gap and another ranking of the magnetic orders.", "r²SCAN puts the filled 5f levels of plutonium too high and the empty ones too low, so the real gap may be much wider than r²SCAN's, as it was by 1.5 to 2 eV in our tests of three dioxides.", "r²SCAN+rVV10 can choose the wrong magnetic order, or give one to a crystal that really has none."], "caution": "The crystal's structure or ground state is in some doubt; see the notes after the results.", "values": {"refractive_index_at_long_wavelengths": 1.98, "electronic_permittivity": 3.93, "refractive_index_at_589_nm": 2.04, "refractive_index_at_589_nm_by_polarisation": {"nearly perpendicular to the bc plane": 1.96, "along b": 2.02, "at 7° from c": 2.13}, "birefringence_at_long_wavelengths": 0.143, "birefringence_at_589_nm": 0.169, "abbe_number": 22, "onset_of_direct_absorption_at_1_per_μm_eV": 3.18, "onset_above_band_gap_eV": 0.07, "onset_of_direct_absorption_at_10_per_μm_eV": 4.61, "direct_absorption_at_589_nm_per_μm": 0, "efficiency_of_an_ideal_solar_cell_0.5_μm_thick_by_direct_absorption_percent": 2.9}, "structure": {"cell": {"a": 7.384, "b": 13.495, "c": 5.531, "beta": 109.37}, "sites": [["Pu", "4e", 0.0821, 0.1323, 0.4119], ["Te", "4e", 0.2459, 0.6269, 0.7749], ["S", "4e", 0.3785, 0.137, 0.0992], ["O", "4e", 0.0748, 0.7221, 0.8323], ["O", "4e", 0.0835, 0.5844, 0.4568], ["O", "4e", 0.1375, 0.5419, 0.9634], ["O", "4e", 0.249, 0.2182, 0.1348], ["O", "4e", 0.3059, 0.0965, 0.8385], ["O", "4e", 0.3624, 0.0621, 0.2904], ["O", "4e", 0.4255, 0.6731, 0.3374]], "relaxed_in": "r²SCAN+rVV10", "starting_structure": "a measured one from the Crystallography Open Database"}, "ground_state": {"method": "r²SCAN+rVV10", "program": "dft", "energy_above_hull_meV_per_atom": 0, "magnetic_order": "ferromagnetic", "kind_of_order_is_decided_in_this_method": false}, "notes_on_the_results": {"notes": ["Every transition is moved up by 1.64 eV, which makes the least direct gap 3.11 eV, as in HSE06. That is also its band gap.", "The transition across r²SCAN+rVV10's least direct gap, at the zone-boundary point k = (0.5, 0, 0), is forbidden or nearly so: its Kane energy 2|p|²/m is under 0.01 eV. No transition at that point up to 3.0 eV higher has a mean Kane energy of 1 eV.", "The polarisations' onsets lie close together: their spread, from where one reaches 1 per μm to where all do, is 0.04 eV.", "Up to 10 eV, the mean ε₂, smoothed by 0.1 eV, has a peak of 3.3 at 7.9 eV.", "Sunlight (AM1.5G) offers 1.3 mA/cm² above the band gap of 3.11 eV, of which a film 500 nm thick on a mirror, with no reflection at its front, absorbs 1.1. With only the radiative loss of a perfect absorber with that gap, a film's efficiency would be 2.9%. That is as uncertain as the absorption near the edge.", "The shift exceeds the gap that it corrects, so the strength of the absorption near the edge is uncertain. Where that absorption is strong, the index is uncertain too, even at long wavelengths. In a magnet one shift for all transitions is crude, and those within an ion's own shell, which colour many such crystals, are missing. Local fields would lower the index and the absorption most for light polarised perpendicular to its layers. In our tests on four layered semiconductors, that index less the one within the layers was 0.2 to 0.6 too high, so a large birefringence may be half the real one, and a small one many times too small or of the wrong sign. With Pu, spin–orbit coupling could lower the edge by anything from almost nothing to about 1.2 eV, and no value from this spectrum is corrected for that. If p, d or f levels of Pu and Te form a band edge, spin–orbit coupling mixes them, which can brighten a weak or forbidden transition, though not one that parity forbids. r²SCAN+rVV10 misplaces the f levels of Pu, so the transitions from or to them are unreliable.", "The remaining notes are on the crystal's structure and ground state.", "The ground state's moments on plutonium are the spins alone, without the orbital moments that spin–orbit coupling brings. The real moments on plutonium, and their order, may be quite different, or they may vanish.", "The magnetic order is undecided, since the lowest states are too close to rank with confidence.", "The gap depends on the order: in r²SCAN+rVV10 and on the same k-points, another state, with opposed spins and no net moment, has a gap that is 0.08 eV wider."]}, "run_times": {"this_property": ["HSE06 single point with band energies, 2 runs (40 atoms, 12 k-points, bands at 9 k-points, spin-polarised): 16 to 21 min each on 16 vCPUs (AMD EPYC).", "PBEsol+U single point, 2 runs (40 atoms, 6 k-points, spin-polarised): 33 s to 6.5 min each on 4 vCPUs (AMD EPYC).", "PBEsol+U search for the lowest filling of the orbitals (40 atoms, 6 k-points, spin-polarised, light settings): 9.1 min on 4 vCPUs (AMD EPYC).", "r²SCAN+rVV10 single point with independent-particle optics, 2 runs (40 atoms, 90 k-points, spin-polarised): 4.8 min (1 k-point for the optics, 99 empty bands) and 25 min (162 empty bands, k·p interpolation between the k-points) on 16 vCPUs (AMD EPYC).", "Together these used 19 vCPU-hours."]}}